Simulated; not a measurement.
{"formula": "CrMnFeGa", "space_group": "I-4m2", "property": "relaxed structure and formation energy", "method": {"name": "r²SCAN", "program": "dft", "known_error": "On magnetic metals in our tests, it missed measured formation enthalpies by 0.08 eV per atom and volumes by 2% on average. Its competing phases and elements may have used any of our builds. Put on one zero, their energies agreed within 0.13 meV per atom in nine of ten, but about one magnetic run in fifty ended in another state."}, "notes": ["A learned potential took the relaxation's first steps, and DFT finished it. No distortion of lower symmetry was looked for, except any that an order of spins or orbitals brings, so the crystal may be unstable against one.", "The hull is built from a list of measured and predicted phases of these elements, in the same method. Most of those were relaxed by a learned potential and then loosely by DFT, which in a few left the potential's cell as it was.", "In our tests the cohesive energies of 22 transition metals missed by 0.4 eV per atom on average, and a compound carries its elements' errors in proportion.", "The states at the Fermi level are averaged over about 0.1 eV.", "Our list of phases has no other structure of this formula, so none was compared.", "r²SCAN puts the magnetic metals Cr, Fe and Co too low in energy beside many of their compounds, so one that has been made can seem unstable, most of all where that element is among its competing phases. In our tests, the formation energies of CoSb, Co₂P, Zr₂Co, HfCo₂, FeGe, FeSi and Cr₃Si lay about 0.1 to 0.2 eV per atom above measured ones, but those of Pt's alloys with Cr or Fe (CrPt₃, FePt, FePt₃ and Fe₃Pt) lay about as far below.", "r²SCAN can give a metal moments that are too large, or that the real one lacks, and can choose the wrong order."], "structure": {"cell": {"a": 3.771, "c": 7.476}, "sites": [["Cr", "2a", 0, 0, 0], ["Mn", "2c", 0, 0.5, 0.25], ["Fe", "2d", 0, 0.5, 0.75], ["Ga", "2b", 0, 0, 0.5]], "relaxed_in": "r²SCAN", "before_relaxation": {"source": "a calculated one from the Open Quantum Materials Database", "space_group": "F-43m", "cell": {"a": 5.673}, "sites": [["Cr", "4a", 0, 0, 0], ["Mn", "4c", 0.25, 0.25, 0.25], ["Fe", "4d", 0.75, 0.75, 0.75], ["Ga", "4b", 0.5, 0.5, 0.5]]}}, "values": {"formation_energy_eV_per_atom": -0.046, "energy_above_hull_meV_per_atom": 87, "cohesive_energy_eV_per_atom": 3.6, "band_gap_eV": 0.0, "states_at_fermi_level_per_eV_per_atom": 0.77, "unenhanced_sommerfeld_coefficient_mJ_per_K2_per_mol_of_atoms": 1.81, "density_g_per_cm3": 7.26, "volume_Å3_per_atom": 13.29, "magnetic_order": "ferrimagnetic", "kind_of_order_is_decided_in_this_method": true, "net_moment_μB_per_formula_unit": 2.17, "dimensions_of_bonding": 3, "is_polar": false, "nearest_neighbours_Å": {"Cr–Fe": 2.65, "Cr–Mn": 2.65, "Mn–Ga": 2.65}, "neighbours": {"Cr": "4 Mn at 2.65 Å, 4 Fe at 2.65 Å and 4 Ga at 2.67 Å [cuboctahedron]", "Mn": "4 Cr at 2.65 Å, 4 Ga at 2.65 Å and 4 Fe at 2.67 Å [cuboctahedron]", "Fe": "4 Cr at 2.65 Å, 4 Ga at 2.65 Å and 4 Mn at 2.67 Å [cuboctahedron]", "Ga": "4 Mn at 2.65 Å, 4 Fe at 2.65 Å and 4 Cr at 2.67 Å [cuboctahedron]"}, "shortest_distances_of_other_pairs_Å": {"Cr–Cr": 3.77, "Mn–Mn": 3.77, "Fe–Fe": 3.77, "Ga–Ga": 3.77}, "lowest_mixture_of_other_formulas": [{"formula": "Fe3Ga", "space_group": "Pm-3m", "share_of_atoms": 0.333, "formation_energy_eV_per_atom": -0.126, "structure_is_from": "the Materials Project"}, {"formula": "Mn2CrGa", "space_group": "Fm-3m", "share_of_atoms": 0.333, "formation_energy_eV_per_atom": -0.153, "structure_is_by_analogy": true}, {"formula": "MnGa", "space_group": "P4/mmm", "share_of_atoms": 0.167, "formation_energy_eV_per_atom": -0.236, "structure_is_from": "the Materials Project"}, {"formula": "Cr", "share_of_atoms": 0.167}], "energy_above_that_mixture_meV_per_atom": 87}, "notes_on_the_results": {"notes": ["The crystal's relaxation began in space group F-43m with 4 atoms in the primitive cell, and didn't keep that symmetry.", "The formation energy is relative to antiferromagnetic bcc Cr, antiferromagnetic δ-Mn (lower in r²SCAN than its usual form), ferromagnetic bcc Fe and α-Ga."]}, "run_times": {"relaxation_and_ground_state": ["The learned potential PET-OMat, first guess at the structure, which DFT may not use (4 atoms): 6 s on 4 vCPUs (AMD EPYC).", "r²SCAN single point, 2 runs (4 atoms, spin-polarised): 29 s (6×6×6 k-mesh) and 43 s (1,024 k-points, light settings) on 4 vCPUs (AMD EPYC).", "r²SCAN relaxation (4 atoms, 9×9×9 k-mesh, spin-polarised, 9 steps): 16 s on 4 vCPUs (AMD EPYC).", "r²SCAN relaxation, 7 runs (spin-polarised): from 13 s (4 atoms, 16×16×16 k-mesh, 4 steps) to 36 s (8 atoms, 360 k-points, 16 steps) on 16 vCPUs (AMD EPYC), summing to 2.3 min.", "r²SCAN single point, 21 runs (spin-polarised): from 6 s (4 atoms, 9×9×9 k-mesh, light settings) to 66 s (8 atoms, 800 k-points) on 4 vCPUs (AMD EPYC), summing to 6.9 min.", "r²SCAN single point (8 atoms, 800 k-points, spin-polarised): 15 s on 16 vCPUs (AMD EPYC).", "r²SCAN single point with band energies (4 atoms, 3,888 k-points, bands at 336 k-points, spin-polarised): 25 s on 16 vCPUs (AMD EPYC).", "Together these used 82 vCPU-minutes."]}}